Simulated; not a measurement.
{"formula": "CaIrSi3", "space_group": "I4mm", "property": "phonon-limited electrical resistivity", "method": {"name": "Harmonic phonons and their coupling to the electrons by linear response in PBEsol, with spin–orbit coupling, and then the Boltzmann equation, whose result our own script scales to the converged plasma energy", "program": "dft", "known_error": "In our tests on 16 heavy metals it gave 0.6 to 1.3 times the measured resistivities, and typically 0.85 times."}, "notes": ["The mesh of phonons stands for a supercell 12 Å wide. The electrons' smearing of 0.4 eV, with which the phonons were calculated, can hide a weak charge-density wave. For the sums over the Fermi surface, the phonons and their coupling were interpolated onto a much denser mesh.", "The resistivity that is given without an axis is the inverse of the conductivity's mean over directions, the mean free path is a mean too, and the plasma energy a root mean square.", "In our tests on 19 superconductors, which were without spin–orbit coupling, λ in PBEsol missed the value inferred from experiment by a factor of 1.4 on average.", "It's in PBEsol since the DFT code's linear response in r²SCAN doesn't take spin–orbit coupling."], "caution": "Some of these results are doubtful; see the notes after them.", "values": {"resistivity_300K_microohm_cm": 32, "resistivity_by_axis_300K_microohm_cm": {"a": 35, "c": 27}, "resistivity_rise_300K_percent_per_K": 0.38, "resistivity_77K_microohm_cm": 4.1, "resistivity_of_8nm_wire_along_best_of_three_axes_300K_microohm_cm": 40, "current_weighted_mean_free_path_300K_nm": 5.5, "drude_lifetime_300K_fs": 8.3, "electronic_thermal_conductivity_by_wiedemann_franz_300K_W_per_m_K": 23, "plasma_energy_eV": 4.3, "plasma_energy_by_axis_eV": {"a": 4.1, "c": 4.7}, "root_mean_square_fermi_speed_1e6_m_per_s": 0.56, "states_of_both_spins_at_fermi_level_per_eV_per_atom": 0.39, "electron_phonon_coupling_lambda": 0.55, "transport_electron_phonon_coupling": 0.54, "phonon_energy_below_which_half_of_the_transport_coupling_lies_meV": 20, "phonon_energy_below_which_half_of_the_resistivity_at_77K_lies_meV": 14}, "measured": ["Measured: electron–phonon coupling constant 0.56 (noncentrosymmetric tetragonal, CeIrSi3 structure type, single crystal, by McMillan's formula, specific heat with McMillan inversion)."], "structure": {"cell": {"a": 4.184, "c": 9.884}, "sites": [["Ca", "2a", 0, 0, 0], ["Ir", "2a", 0, 0, 0.3523], ["Si", "2a", 0, 0, 0.5901], ["Si", "4b", 0, 0.5, 0.2405]], "relaxed_in": "r²SCAN", "starting_structure": "a calculated one from the Materials Project"}, "ground_state": {"method": "r²SCAN", "program": "dft", "energy_above_hull_meV_per_atom": 0, "magnetic_order": "none"}, "notes_on_the_results": {"notes": ["The values aren't for the structure given, but for the one to which it relaxes again in PBEsol without spin–orbit coupling, where its volume is 1.2% smaller.", "In μΩ cm, the resistivity is 1207 times the transport coupling, λ_tr, over the square of the plasma energy in eV, times 0.92 for how fully 300 K excites the phonons, and times 0.97 for the rest: the current favours the states that scatter least, and the bands change within kT of the Fermi level. The rise with temperature and the value at 77 K are by Ziman's formula, which at 77 K lay 10 to 80% above the full Boltzmann equation in our tests.", "The wire is a square one along c, the best of three directions at right angles, whose walls scatter every electron diffusely. Wires in other directions may differ: in our two tests on cubic metals, they gave up to 7% more in NiAl, and about twice as much in ReO₃.", "The mean free path isn't scaled to the converged plasma energy, and its convergence with the mesh for the Fermi surface wasn't checked. With an eighth of the points on the mesh for the Fermi surface, the resistivity comes out within 1%, and the wire's differs by 2%. The full mesh's density of states is within 3% of the converged one. The phonons' own mesh wasn't refined. At q = (0.5, 0, 0.5) in the reciprocal axes of the cell that is given, where a distortion would double the primitive cell, the phonons are merely interpolated, so an instability there could be missed."]}, "run_times": {"this_property": ["PBEsol single point, 2 runs (5 atoms): 6 s (128 k-points) and 11 s (1,125 k-points) on 4 vCPUs (AMD EPYC).", "PBEsol relaxation, 2 runs (5 atoms): 15 s (512 k-points, 6 steps) and 16 s (1,125 k-points, 5 steps) on 4 vCPUs (AMD EPYC).", "PBEsol+SOC DFPT electron–phonon coupling with its ground state, Boltzmann resistivity and Eliashberg equations (5 atoms, 432 k-points, 16-point q-mesh, 16,000-point fine k- and q-mesh): 32 min on 60 vCPUs (AMD EPYC).", "Together these used 32 vCPU-hours."]}}